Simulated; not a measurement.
{"formula": "SrS2O7", "space_group": "P-1", "property": "Seebeck coefficient against doping and temperature", "of": {"carriers": "electrons"}, "method": {"name": "Boltzmann equation at a constant relaxation time, on r²SCAN's bands with spin–orbit coupling", "program": "The DFT code and BoltzTraP2 26.3.1", "known_error": "In our only tests with gaps over 1 eV in r²SCAN, on three oxides and TiCoSb, whose gaps reach 2.2 eV, it fell short of all 14 measured coefficients, typically by a third. Our checks add no k-points between the lines that a note describes, so a value can occasionally be off by several times what they show, above all where many bands cross near an edge, as in a supercell."}, "notes": ["Each mass is that of one parabolic band with as many electrons and the same conductivity or Seebeck coefficient.", "The values without an axis are for grains of all orientations side by side. In so low a symmetry the axes are the conductivity's principal ones, which are found anew at each doping and temperature.", "While one sign of carrier conducts, the coefficient depends on how the relaxation time changes with energy, and not on its length. The second set of values has scattering in proportion to the density of states, which in doped crystals missed measurements by more, nearly always falling short, and sometimes had the wrong sign.", "The highest power factor is sought among the dopings of 10¹⁷ to 10²¹ per cm³ that give the coefficient the carriers' own sign, and leave the Fermi level within 0.5 eV of the gap.", "Doping only moves the Fermi level in the static crystal's bands, which is crude at 10²¹ per cm³. Phonon drag and polarons are left out, and whether the crystal can be so doped or so heated isn't calculated.", "The remaining notes are on the crystal's structure and ground state.", "The gap in r²SCAN is typically 20 to 30% too narrow, by our tests."], "structure": {"cell": {"a": 5.542, "b": 7.751, "c": 9.45, "alpha": 93.94, "beta": 97.18, "gamma": 109.27}, "sites": [["Sr", "1a", 0, 0, 0], ["Sr", "1h", 0.5, 0.5, 0.5], ["S", "2i", 0.0018, 0.6485, 0.2661], ["S", "2i", 0.3262, 0.7289, 0.8148], ["O", "2i", 0.0764, 0.7949, 0.1769], ["O", "2i", 0.1439, 0.3187, 0.6245], ["O", "2i", 0.122, 0.8065, 0.8165], ["O", "2i", 0.2072, 0.5814, 0.3176], ["O", "2i", 0.2034, 0.5169, 0.8519], ["O", "2i", 0.407, 0.7169, 0.6756], ["O", "2i", 0.4637, 0.1958, 0.0665]], "relaxed_in": "r²SCAN", "starting_structure": "a guess, made by putting other elements into another crystal's structure, and relaxing or resizing it with learned potentials"}, "values": {"net_doping_per_cm3": [1e+18, 1e+19, 1e+20, 1e+21], "seebeck_coefficient_microvolt_per_K": {"300 K": [-436, -242, -85, null], "600 K": [-526, -329, -148, -34], "900 K": [-578, -381, -192, -50]}, "seebeck_coefficient_with_scattering_by_density_of_states_microvolt_per_K": {"300 K": [-390, -200, -57, null], "600 K": [-478, -283, -108, -9], "900 K": [-528, -332, -147, -15]}, "seebeck_coefficient_by_axis_microvolt_per_K": {"best conducting": {"300 K": [-436, -243, -86, null], "600 K": [-527, -330, -149, -42], "900 K": [-580, -383, -195, -59]}, "second": {"300 K": [-435, -242, -85, null], "600 K": [-525, -329, -148, -37], "900 K": [-577, -379, -190, -53]}, "third": {"300 K": [-435, -242, -85, null], "600 K": [-525, -329, -148, null], "900 K": [-578, -381, -192, -33]}}, "conductivity_over_relaxation_time_1e18_per_ohm_m_s": {"300 K": [0.044, 0.44, 4.2, null], "600 K": [0.042, 0.42, 4.1, 32], "900 K": [0.041, 0.41, 4.0, 31]}, "conductivity_over_relaxation_time_by_axis_1e18_per_ohm_m_s": {"best conducting": {"300 K": [0.052, 0.51, 5.0, null], "600 K": [0.05, 0.5, 4.9, 41], "900 K": [0.049, 0.49, 4.8, 40]}, "second": {"300 K": [0.04, 0.4, 3.9, null], "600 K": [0.039, 0.39, 3.8, 29], "900 K": [0.037, 0.37, 3.6, 28]}, "third": {"300 K": [0.039, 0.39, 3.8, null], "600 K": [0.038, 0.38, 3.7, 27], "900 K": [0.036, 0.36, 3.5, 25]}}, "fermi_level_above_the_conduction_band_bottom_eV": {"300 K": [-0.07, 0.0, 0.12, null], "600 K": [-0.19, -0.06, 0.1, 0.5], "900 K": [-0.33, -0.15, 0.06, 0.49]}, "conductivity_mass_in_electron_masses": {"300 K": [0.65, 0.65, 0.67, null], "600 K": [0.67, 0.67, 0.68, 0.87], "900 K": [0.69, 0.69, 0.71, 0.9]}, "seebeck_mass_in_electron_masses": {"300 K": [0.64, 0.64, 0.65, null], "600 K": [0.64, 0.64, 0.65, 0.56], "900 K": [0.64, 0.64, 0.65, 0.56]}, "highest_power_factor_over_relaxation_time_1e10_W_per_m_K2_s": {"300 K": 3.3, "600 K": 9.1, "900 K": 16}, "doping_at_that_power_factor_per_cm3": {"300 K": 4e+19, "600 K": 1e+20, "900 K": 2e+20}, "seebeck_coefficient_at_that_power_factor_microvolt_per_K": {"300 K": -134, "600 K": -136, "900 K": -145}, "gap_of_these_bands_eV": 6.36}, "ground_state": {"method": "r²SCAN", "program": "dft", "energy_above_hull_meV_per_atom": 16, "magnetic_order": "none"}, "notes_on_the_results": {"notes": ["The bands have a gap of 6.36 eV, against a gap of 6.36 eV without spin–orbit coupling.", "Within 0.3 eV of their bottom, the conduction bands have minima at Γ (one valley).", "The sums count the calculated bands' states within 1.2 eV of the band edges, with BoltzTraP2's limit on the Fermi function's argument (fd._FD_XMAX) set to 60. For the second set, our script finds the mean squared velocity at each energy in bins of 0.005 meV, on up to eight randomly shifted k-meshes.", "BoltzTraP2 interpolated the bands from 898 k-points that symmetry leaves distinct, and misses further points near the edges by about 1 meV. The crystal's lattice planes lie up to 9.3 Å apart, so each k-point near a band edge was put on a line of 16 across the zone, at right angles to those planes. As a check, the sums were repeated with lines of half as many, and with a Fourier series that is smoother from one line to the next, each time with other random shifts. That changes the given tables of Seebeck coefficients and conductivities by 5% or less, with a coefficient's size taken as at least 86 μV/K and at most 500. Any that it changes by over 5%, or doesn't give, is null, as is an axis's coefficient wherever its conductivity is. So is any mass or power factor that rests on one, or itself changes by over 10%, or whose best doping isn't settled.", "A Seebeck coefficient is also null where the Fermi level would lie over 0.5 eV beyond the gap, which wasn't calculated."]}, "run_times": {"this_property": ["r²SCAN+SOC single point with band energies, 3 runs (20 atoms, 24 k-points): from 20 s (bands at 7 k-points) to 71 s (bands at 104 k-points) on 16 vCPUs (AMD EPYC), summing to 2.2 min.", "r²SCAN+SOC single point with band energies, 4 runs (20 atoms, 24 k-points): from 80 s (bands at 193 k-points) to 3.7 min (bands at 192 k-points) on 16 vCPUs (Intel Xeon), summing to 8.3 min.", "BoltzTraP2, band interpolation and Boltzmann transport, 3 runs (20 atoms, 14 bands): from 30 s to 35 s (both of those: 898 irreducible k-points) on 4 vCPUs (AMD EPYC), summing to 1.7 min.", "BoltzTraP2, band interpolation and search for valleys (20 atoms, 14 bands, 133 irreducible k-points): 2 s on 4 vCPUs (AMD EPYC).", "Together these used 2.9 vCPU-hours."]}}